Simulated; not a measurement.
{"formula": "GeSi", "space_group": "F-43m", "property": "point defect", "of": {"defect": "Sb on Ge's site"}, "method": {"name": "DD-RSH-CAM supercell at one k-point, with the atoms relaxed from where r²SCAN left them after a search in PBEsol, and corrected for its size, with r²SCAN's changes of energy in a larger supercell of 128 atoms", "program": "VASP 6.6.1, with our DFT code for the band gap and the permittivities, and pydefect 0.10.1 for the correction", "known_error": "Seventeen donors' levels were 0.19 eV from measured ones on average, but the six deeper than 0.1 eV were 0.4 off and the worst 1.7; those tests had no larger supercell and no relaxation in the hybrid. This method failed a later check on impurities of many sorts, though it would have passed without the cases in Ge. It missed 6 of 24 measured levels, and we allowed at most a fifth. With each missed one put at a band edge, it was off by 19% of the gap on average, and a guess of mid-gap by 28%. That leaves out 82 more, which it hadn't settled or hadn't been run for. Of the 17 in hosts other than Ge it missed 3, and was off by 14%, against that guess's 25%."}, "notes": ["Charges from +1 to −1 were calculated, in a supercell of 54 atoms whose images lie 11.8 Å apart. There, at one mean-value k-point, away from Γ, VASP relaxed ten defect structures with PBEsol, and then, with r²SCAN, the best at each charge that the defect held. A relaxation stops, often at its first step in the second functional, once it is predicted to gain under 4 meV more in the first or 8 meV in the second, and that gain is counted. One that runs out of steps may have up to 50 meV left. The size correction (after Kumagai and Oba) uses a static permittivity of 13.0.", "Only the nearest neighbours are listed, so longer bonds may be left out.", "A shallow level's depth isn't the hybrid's own, since the model takes its mass and permittivity from the study in r²SCAN."], "caution": "Some of these results are doubtful; see the notes after them.", "structure": {"cell": {"a": 5.545}, "sites": [["Ge", "4a", 0, 0, 0], ["Si", "4c", 0.25, 0.25, 0.25]], "relaxed_in": "r²SCAN", "starting_structure": "a calculated one from the Materials Project"}, "values": {"host_band_gap_eV": 1.01, "stable_charges": [1, 0], "further_charges_may_be_stable": true, "transition_levels": [{"charges": "+1/0", "above_valence_band_eV": 0.98, "below_conduction_band_eV": 0.02, "kind": "shallow donor"}]}, "ground_state": {"method": "r²SCAN", "program": "our DFT code", "energy_above_hull_meV_per_atom": 13, "magnetic_order": "none"}, "notes_on_the_results": {"notes": ["VASP then relaxed the perfect cell and two of the defect's structures in DD-RSH-CAM, on the same lattice. The perfect cell's atoms hardly moved. The valence-band top is the perfect cell's highest level, moved by r²SCAN's step from its k-point to the true top, and the gap of 1.0 eV is DD-RSH-CAM's by our DFT code. DD-RSH-CAM's share of exact exchange falls from 100% at short range to 8% at long range, which is the inverse of the crystal's electronic permittivity, and is half way between at 0.4 Å.", "With r²SCAN, VASP also relaxed the states that are stable or nearly so in a larger supercell, of 128 atoms whose images lie 15.7 Å apart, and corrected them likewise. That changed their energies by −0.01 eV at +1. DD-RSH-CAM wasn't run in that cell, and its energies at those charges are given the same changes.", "As the Fermi level rises through the gap, the defect's charge goes from +1 to 0. (+1/0) is shallow: no deeper state of its electron was found, and a hydrogen-like model with a calculated band mass of 0.29 free-electron masses binds it by roughly 0.023 eV. No negative state was found to be stable in the gap.", "Counting from the valence-band top, the study from r²SCAN's energies, in HSE06's gap of 1.1 eV, has (+1/0) shallow, about 0.023 eV from the conduction-band bottom by a hydrogen-like model.", "At a charge of +1, it has 4 Si at 2.54 Å, where Ge had 4 Si at 2.40 Å.", "The defect's own relaxation in DD-RSH-CAM gained 0.00 eV at +1 and 0.00 eV at 0.", "At a charge of −1 the extra electrons spread widely from each of the search's usual starting structures that settled in PBEsol, whose conduction band lies too low. So four distorted starting structures were relaxed again at a k-point where that band lies 0.15 eV higher. None gave a settled structure with those electrons localised in the gap. A DX centre isn't ruled out.", "Another form of this crystal is 5 meV per atom lower, so this one may be unstable to a distortion that this supercell can't hold.", "The functionals r²SCAN, HSE06 and DD-RSH-CAM agree that this defect can turn positive (a donor level), and that it is stable at a charge of +1 and 0. A level counts here however deep it is, and needn't dope the crystal. Further charges may be stable in each. The one level that can be compared is (+1/0): r²SCAN, HSE06 and DD-RSH-CAM make it shallow by the same hydrogen-like model, and differ by 1% of the gap. These results aren't independent: each hybrid starts from r²SCAN's structures and spins and tries no other charge, and r²SCAN takes HSE06's band edges.", "Across a series of dopants on Ge's site in this crystal, r²SCAN, HSE06 and DD-RSH-CAM mostly agree on the trend of the levels that all three give as values. Among 18 dopants, 131 pairs of those levels have the same charges and lie at least 5% of the gap apart in some functional, and all three put 125 of these pairs in the same order. That leaves out any level that one of them doesn't settle, on which they may agree less. On whether a dopant can turn positive, negative, both or neither anywhere in the gap, they agree for 22 of the 24 whose stable charges all three give.", "The remaining notes are on the crystal's structure and ground state.", "At its size, the gap in r²SCAN is typically 20 to 40% too narrow, by our tests, and can be under half the real one."]}, "run_times": {"this_property": ["Our DFT code, r²SCAN DFPT permittivity and Born charges with their ground state (2 atoms, 7×7×7 k-mesh, 10×10×10 k-mesh for the density and further k-points of its own for the field's response): 20 s on 4 vCPUs (Intel Xeon Platinum 8488C).", "Our DFT code, RPA@r²SCAN dielectric matrix at one q-point with its ground state (2 atoms, 2×2×2 k-mesh, 383 empty bands, 150 eV screening cutoff): 2 s on 4 vCPUs (AMD EPYC).", "Our DFT code, DD-RSH-CAM single point (2 atoms, 7×7×7 k-mesh): 4 s on 16 vCPUs (AMD EPYC).", "Our DFT code, DD-RSH-CAM's screened stand-in single point with band energies (2 atoms, 7×7×7 k-mesh, bands at 3 k-points): 7 s on 16 vCPUs (AMD EPYC).", "Our DFT code, r²SCAN single point (2 atoms, 6×6×6 k-mesh): 2 s on 4 vCPUs (AMD EPYC 9R05).", "Our DFT code, HSE06 single point with band energies (2 atoms, 7×7×7 k-mesh, bands at 3 k-points): 6 s on 16 vCPUs (AMD EPYC).", "Our DFT code, r²SCAN single point with band energies (2 atoms, 432 k-points, bands at 4 k-points): 3 s on 4 vCPUs (Intel Xeon 6975P-C).", "Our DFT code, r²SCAN DFPT Γ-point phonons, permittivity and Born charges with their ground state (2 atoms, 7×7×7 k-mesh, 10×10×10 k-mesh for the density and further k-points of its own for the field's response): 12 s on 4 vCPUs (Intel Xeon 6975P-C).", "pydefect, finite-size charge corrections, 11 runs: 1 to 2 s each on 4 vCPUs (AMD EPYC), summing to 19 s.", "Its runs, timed or not, include those on the perfect crystal, and the semilocal search for the defect's structures."]}}